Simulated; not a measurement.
{"formula": "C7H6FNO4", "space_group": "C2/c", "property": "phonon spectrum", "method": {"name": "harmonic phonons by finite displacements in r²SCAN+rVV10", "program": "The DFT code for the forces and phonopy 4.13 for the dynamical matrices, with our own scripts for the force constants, their interpolation and the sums", "known_error": "In our tests of r²SCAN on insulators without moments, the highest optical frequency at Γ, without any longitudinal shift, was typically 1.3% from the measured one (91 crystals) and the entropy at 298 K 1.2% (62), with nine in ten within about 6 and 4%, but one soft polar mode was 30% too low. Those tests had phonopy's usual interpolation, and not this one, which hasn't been tested against measurement. It's least sure for the softest sound waves, which it can make too stiff or too soft, and so for the displacements, above all in layers, chains or molecules."}, "notes": ["The force constants are from frozen waves at 6 distinct wavevectors, on a superlattice that is at least 11 Å across.", "The LO–TO splitting is from Born charges and ε∞ found by perturbation theory with r²SCAN.", "The optical frequencies at Γ are without the shift of the longitudinal modes.", "The sums over the modes are given whether or not the crystal survives to each temperature, and leave out anharmonicity and thermal expansion.", "The low modes, which move whole molecules or free atoms against one another, weren't tested against measurement.", "An instability between the calculated wavevectors could be missed, as could a weak one to a uniform strain.", "The Debye temperature is that of a Debye spectrum with the same mean frequency, and can lie far from the usual one, which rests on the sound waves.", "Wavevectors q are in the reciprocal axes of the conventional cell.", "The remaining notes are on the crystal's structure and ground state.", "In a crystal of molecules, the gap in r²SCAN+rVV10 was typically 35 to 45% narrower than by G₀W₀ in our tests."], "caution": "Some of these results are doubtful; see the notes after them.", "values": {"has_imaginary_modes": null, "highest_frequency_cm-1": 3213, "optical_frequencies_at_gamma_cm-1": [33, 46, 46, 74, 84, 86, 89, 94, 95, 112, 121, 126, 147, 168, 181, 183, 188, 202, 211, 218, 226, 252, 256, 261, 264, 331, 337, 412, 417, 419, 419, 435, 442, 461, 464, 515, 515, 561, 562, 658, 662, 690, 692, 695, 698, 749, 762, 783, 787, 793, 798, 910, 912, 957, 958, 1013, 1013, 1014, 1015, 1037, 1040, 1048, 1055, 1060, 1069, 1114, 1116, 1143, 1153, 1154, 1155, 1203, 1208, 1272, 1273, 1303, 1304, 1321, 1329, 1348, 1348, 1415, 1416, 1457, 1459, 1460, 1461, 1491, 1496, 1612, 1613, 1655, 1659, 1664, 1668, 1712, 1721, 1732, 1734, 2517, 2521, 2548, 2558, 2867, 2927, 3189, 3192, 3205, 3206, 3208, 3208], "highest_longitudinal_frequency_at_gamma_cm-1": 3213, "frequencies_at_zone_boundary_cm-1": {"q = (0, 0, 1/2)": [18, 18, 35, 35, 75, 75, 80, 80, 95, 95, 103, 103, 129, 129, 152, 152, 157, 157, 185, 185, 203, 203, 217, 217, 254, 254, 262, 262, 333, 333, 415, 415, 418, 418, 438, 438, 464, 464, 515, 515, 561, 561, 660, 660, 692, 692, 696, 696, 761, 761, 785, 785, 795, 795, 911, 911, 964, 964, 1015, 1015, 1016, 1016, 1040, 1040, 1054, 1054, 1064, 1064, 1115, 1115, 1153, 1153, 1154, 1154, 1205, 1205, 1273, 1273, 1304, 1304, 1323, 1323, 1348, 1348, 1416, 1416, 1458, 1458, 1461, 1461, 1493, 1493, 1612, 1612, 1657, 1657, 1666, 1666, 1721, 1721, 1725, 1725, 2517, 2517, 2553, 2553, 2894, 2894, 3190, 3190, 3205, 3205, 3208, 3208], "q = (1/2, 1/2, 0)": [19, 36, 50, 54, 68, 72, 76, 78, 96, 107, 119, 119, 132, 138, 144, 147, 169, 175, 182, 188, 198, 216, 217, 224, 241, 250, 254, 267, 328, 331, 405, 418, 421, 429, 436, 440, 460, 462, 507, 508, 577, 578, 658, 658, 692, 693, 698, 702, 751, 760, 776, 778, 792, 798, 915, 915, 957, 958, 1013, 1013, 1014, 1015, 1039, 1039, 1047, 1057, 1060, 1069, 1113, 1115, 1143, 1153, 1154, 1155, 1204, 1208, 1293, 1296, 1300, 1303, 1316, 1320, 1346, 1348, 1414, 1414, 1450, 1453, 1476, 1480, 1485, 1489, 1612, 1612, 1656, 1658, 1672, 1672, 1720, 1720, 1732, 1738, 2525, 2535, 2559, 2640, 2866, 2928, 3189, 3192, 3205, 3206, 3209, 3212], "q = (1, 0, 0)": [22, 46, 50, 58, 62, 66, 91, 98, 108, 114, 116, 116, 128, 133, 149, 149, 154, 159, 178, 191, 193, 213, 222, 223, 241, 241, 272, 277, 324, 328, 413, 413, 417, 420, 436, 440, 459, 460, 514, 520, 572, 578, 659, 660, 690, 691, 694, 694, 753, 758, 774, 779, 791, 799, 916, 917, 956, 959, 1012, 1014, 1015, 1015, 1039, 1040, 1046, 1059, 1060, 1069, 1110, 1111, 1144, 1153, 1154, 1155, 1204, 1213, 1280, 1282, 1300, 1302, 1328, 1336, 1338, 1349, 1410, 1411, 1457, 1459, 1464, 1471, 1493, 1496, 1611, 1611, 1658, 1659, 1677, 1681, 1698, 1721, 1735, 1751, 2510, 2543, 2582, 2605, 2857, 2929, 3189, 3192, 3205, 3206, 3210, 3212], "q = (1/2, 1/2, 1/2)": [49, 49, 68, 69, 77, 81, 89, 102, 103, 105, 115, 140, 143, 144, 145, 148, 156, 160, 178, 182, 201, 204, 217, 222, 244, 246, 257, 260, 328, 329, 409, 413, 419, 419, 437, 439, 459, 465, 507, 507, 576, 577, 657, 658, 691, 692, 700, 702, 756, 760, 775, 777, 795, 797, 915, 915, 963, 964, 1014, 1015, 1016, 1017, 1039, 1040, 1054, 1054, 1059, 1061, 1113, 1114, 1152, 1152, 1154, 1156, 1205, 1206, 1292, 1292, 1300, 1301, 1315, 1315, 1344, 1347, 1414, 1414, 1450, 1453, 1477, 1478, 1484, 1489, 1612, 1612, 1656, 1658, 1672, 1673, 1717, 1719, 1722, 1727, 2525, 2530, 2573, 2582, 2888, 2889, 3190, 3190, 3205, 3206, 3208, 3210], "q = (1, 0, 1/2)": [55, 55, 72, 72, 86, 86, 100, 100, 107, 107, 136, 136, 142, 142, 144, 144, 150, 150, 164, 164, 205, 205, 222, 222, 240, 240, 275, 275, 326, 326, 413, 413, 417, 417, 438, 438, 459, 459, 516, 516, 574, 574, 658, 658, 691, 691, 695, 695, 756, 756, 776, 776, 796, 796, 916, 916, 964, 964, 1014, 1014, 1018, 1018, 1040, 1040, 1054, 1054, 1058, 1058, 1110, 1110, 1152, 1152, 1155, 1155, 1207, 1207, 1282, 1282, 1301, 1301, 1333, 1333, 1337, 1337, 1410, 1410, 1458, 1458, 1467, 1467, 1494, 1494, 1611, 1611, 1658, 1658, 1678, 1678, 1708, 1708, 1731, 1731, 2523, 2523, 2588, 2588, 2887, 2887, 3190, 3190, 3206, 3206, 3210, 3210]}, "dispersion_cm-1": {"(ζ, 0, 0)": {"ζ = 0": [0, 0, 0, 33, 46, 46, 74, 85, 86, 89, 94, 95, 112, 121, 126, 147, 168, "…", 3191, 3205, 3208, 3208, 3210], "ζ = 1/2*": [18, 41, 50, 61, 63, 76, 85, 90, 99, 108, 118, 119, 125, 127, 139, "…", 3192, 3205, 3206, 3208, 3211], "ζ = 1": [22, 46, 50, 58, 62, 66, 91, 98, 108, 114, 116, 116, 128, 133, 149, "…", 3192, 3205, 3206, 3210, 3212]}, "(0, ζ, 0)": {"ζ = 0": [0, 0, 0, 33, 45, 46, 74, 84, 85, 89, 94, 95, 112, 121, 126, 147, 170, "…", 3191, 3205, 3206, 3208, 3213], "ζ = 1/2*": [14, 37, 45, 50, 63, 79, 84, 86, 92, 98, 102, 106, 113, 120, 125, "…", 3192, 3205, 3206, 3208, 3213], "ζ = 1": [22, 46, 50, 58, 62, 66, 91, 98, 108, 114, 116, 116, 128, 133, 149, "…", 3192, 3205, 3206, 3210, 3212]}, "(0, 0, ζ)": {"ζ = 0": [0, 0, 0, 33, 46, 50, 74, 84, 85, 89, 95, 111, 112, 121, 126, 152, 168, "…", 3191, 3205, 3206, 3208, 3208], "ζ = 1/4*": [12, 14, 34, 44, 49, 68, 73, 81, 86, 99, 104, 111, 121, 121, 125, "…", 3191, 3205, 3205, 3208, 3208], "ζ = 1/2": [18, 18, 35, 35, 75, 75, 80, 80, 95, 95, 103, 103, 129, 129, 152, 152, 157, 157, 185, 185, 203, 203, 217, 217, 254, 254, 262, 262, 333, 333, "…", 2553, 2553, 2894, 2894, 3190, 3190, 3205, 3205, 3208, 3208]}}, "density_of_states": {"bin_width_cm-1": 200, "percent_of_modes": [18, 8, 11, 11, 4, 14, 9, 7, 9, 0, 0, 0, 3, 0, 2, 2, 4]}, "mean_frequency_cm-1": 1023, "mean_frequency_by_element_cm-1": {"C": 915, "H": 1663, "O": 509, "N": 804, "F": 219}, "debye_temperature_of_the_mean_frequency_K": 1963, "widest_gap_cm-1": 759, "branch_groups": [{"branches": 24, "range_cm-1": [0, 226], "kinetic_energy_percent": {"O": 46, "C": 33, "F": 11}}, {"branches": 4, "range_cm-1": [236, 279], "kinetic_energy_percent": {"F": 57, "O": 24, "C": 14}}, {"branches": 2, "range_cm-1": [324, 391], "kinetic_energy_percent": {"F": 34, "O": 33, "C": 28}}, {"branches": 6, "range_cm-1": [404, 442], "kinetic_energy_percent": {"C": 37, "O": 32, "N": 14}}, {"branches": 2, "range_cm-1": [458, 466], "kinetic_energy_percent": {"C": 79, "H": 13}}, {"branches": 2, "range_cm-1": [507, 528], "kinetic_energy_percent": {"O": 59, "C": 32}}, {"branches": 2, "range_cm-1": [561, 579], "kinetic_energy_percent": {"C": 46, "O": 41, "H": 11}}, {"branches": 2, "range_cm-1": [657, 662], "kinetic_energy_percent": {"C": 43, "N": 31, "O": 18}}, {"branches": 4, "range_cm-1": [689, 704], "kinetic_energy_percent": {"C": 50, "O": 26, "H": 14, "N": 10}}, {"branches": 2, "range_cm-1": [749, 762], "kinetic_energy_percent": {"C": 70, "H": 20}}, {"branches": 4, "range_cm-1": [774, 799], "kinetic_energy_percent": {"C": 56, "O": 29}}, {"branches": 2, "range_cm-1": [910, 917], "kinetic_energy_percent": {"C": 62, "O": 28}}, {"branches": 2, "range_cm-1": [956, 967], "kinetic_energy_percent": {"H": 64, "C": 35}}, {"branches": 4, "range_cm-1": [1012, 1018], "kinetic_energy_percent": {"H": 72, "C": 28}}, {"branches": 6, "range_cm-1": [1037, 1069], "kinetic_energy_percent": {"H": 67, "C": 29}}, {"branches": 2, "range_cm-1": [1110, 1117], "kinetic_energy_percent": {"H": 66, "C": 26}}, {"branches": 4, "range_cm-1": [1143, 1156], "kinetic_energy_percent": {"H": 63, "C": 25, "N": 10}}, {"branches": 2, "range_cm-1": [1203, 1213], "kinetic_energy_percent": {"C": 54, "O": 28, "H": 17}}, {"branches": 8, "range_cm-1": [1272, 1360], "kinetic_energy_percent": {"H": 41, "C": 37, "O": 13}}, {"branches": 2, "range_cm-1": [1410, 1416], "kinetic_energy_percent": {"C": 66, "H": 33}}, {"branches": 6, "range_cm-1": [1450, 1496], "kinetic_energy_percent": {"H": 47, "C": 46}}, {"branches": 2, "range_cm-1": [1611, 1613], "kinetic_energy_percent": {"C": 70, "H": 30}}, {"branches": 4, "range_cm-1": [1655, 1681], "kinetic_energy_percent": {"C": 55, "H": 28, "N": 14}}, {"branches": 4, "range_cm-1": [1698, 1751], "kinetic_energy_percent": {"C": 64, "O": 28}}, {"branches": 4, "range_cm-1": [2510, 2656], "kinetic_energy_percent": {"H": 90}}, {"branches": 2, "range_cm-1": [2857, 2929], "kinetic_energy_percent": {"H": 93}}, {"branches": 2, "range_cm-1": [3189, 3192], "kinetic_energy_percent": {"H": 92}}, {"branches": 4, "range_cm-1": [3205, 3213], "kinetic_energy_percent": {"H": 91}}], "zero_point_energy_meV_per_atom": 190.3, "vibrational_free_energy_meV_per_atom": {"50 K": 190, "100 K": 189, "200 K": 183, "298 K": 173, "600 K": 124, "1000 K": 20}, "vibrational_entropy_J_per_K_mol_atoms": {"50 K": 1.3, "100 K": 3.6, "200 K": 7.7, "298 K": 11.2, "600 K": 20.2, "1000 K": 29.5}, "isochoric_heat_capacity_J_per_K_mol_atoms": {"50 K": 2.3, "100 K": 4.5, "200 K": 7.5, "298 K": 10.0, "600 K": 16.0, "1000 K": 20.1}, "isochoric_specific_heat_at_298_K_J_per_g_K": 1.01, "mean_on_site_force_constant_N_per_m": {"C": 842, "H": 213, "O": 498, "N": 852, "F": 84}, "rms_displacement_along_one_axis_at_298_K_Å": null, "rms_displacement_along_one_axis_at_0_K_Å": null, "rms_displacement_by_axis_at_298_K_Å": null}, "structure": {"cell": {"a": 11.403, "b": 11.429, "c": 5.861, "beta": 107.17}, "sites": [["C", "4e", 0, 0.085, 0.25], ["C", "8f", 0.1006, 0.2667, 0.2355], ["C", "8f", 0.1033, 0.1456, 0.2366], ["C", "8f", 0.2154, 0.0799, 0.2308], ["H", "4e", 0, -0.0099, 0.25], ["H", "4e", 0, 0.4158, 0.25], ["H", "8f", 0.1147, 0.3986, 0.7604], ["H", "8f", 0.1765, 0.3213, 0.2253], ["O", "8f", 0.1915, 0.3513, 0.7619], ["O", "8f", 0.2163, 0.0266, 0.7229], ["N", "4e", 0, 0.3227, 0.25], ["F", "4e", 0, 0.547, 0.25]], "relaxed_in": "r²SCAN+rVV10", "starting_structure": "a measured one from the Crystallography Open Database"}, "ground_state": {"method": "r²SCAN+rVV10", "program": "dft", "energy_above_hull_meV_per_atom": 161, "magnetic_order": "none"}, "notes_on_the_results": {"notes": ["For the interpolation, each force constant, apart from the dipoles' part, which is summed by Ewald's method, is shared among its pair's periodic images, with weights that fall as the seventh power of their distance, and the shares are then adjusted to meet Born and Huang's conditions of rotational invariance and zero stress. That leaves the modes at the superlattice's own wavevectors as they were calculated.", "The mode of 18 cm⁻¹ at q = (0, 0, 1/2) is within the calculation's noise of zero, and so might be imaginary.", "The zone's boundary is listed only where a wave doubles the cell. The softest mode there has 44% of its kinetic energy on C, 36% on O and 10% on F.", "A mode at Γ or on the zone's boundary is too soft, beside the calculation's noise, to be sure of its frequency or that it's real, so the displacements are unsettled and may be far off, and the sums at 50 to 200 K are less sure than the rest.", "The dispersion's lines are in the reciprocal axes of the conventional cell, and run from Γ up to the wave that doubles the primitive cell. A point with * is interpolated, which is least sure for the lowest branches, and can make a real mode imaginary, or an imaginary one real. At ζ = 0 the longitudinal modes have their shift for that direction. Only the lowest and the highest modes are listed, and … stands for the rest.", "The remaining notes are on the crystal's structure and ground state.", "Its volume ends 6% smaller than in the measured structure from which it began. The calculation leaves out thermal and zero-point expansion."]}, "run_times": {"this_property": ["r²SCAN+rVV10 single point, 268 runs: from 5 s (38 atoms, 32 k-points) to 40 s (76 atoms, 16 k-points) on 16 vCPUs, summing to 94 min.", "r²SCAN DFPT permittivity and Born charges with their ground state (38 atoms, 30 k-points, further k-points of its own for the field's response): 26 s on 16 vCPUs (Intel Xeon).", "phonopy, phonon spectrum and thermal properties from given force constants (38 atoms): 21 s on 4 vCPUs (AMD EPYC).", "phonopy, phonon spectrum and thermal properties from given force constants (38 atoms): 3.3 min on 1 vCPU (Intel Xeon).", "phonopy, phonon density of states from given force constants (38 atoms): 56 s on 1 vCPU (Intel Xeon).", "phonopy, phonon dispersion from given force constants (38 atoms): 3 s on 1 vCPU (Intel Xeon).", "Together these used 25 vCPU-hours."]}}